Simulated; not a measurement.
{"formula": "Sc6AsS3", "space_group": "P2_1/m", "property": "plasma frequency and Fermi velocity", "method": {"name": "r²SCAN", "program": "The DFT code and BoltzTraP2 26.3.1", "known_error": "In our tests on 28 metals, its plasma frequencies missed the measured ones by 13% in the median and were mostly too high, most of all in the magnets Fe and FeSn, at 1.7 and 2.6 times the measured."}, "notes": ["BoltzTraP2 interpolated the bands from 2938 irreducible k-points. The sums over the Fermi surface are at 300 K, without spin–orbit coupling. The plasma frequency is Drude's, unscreened. All electrons are taken to have one mean free path λ, which isn't calculated. Correlations that make electrons heavier are left out."], "values": {"plasma_frequency_eV": 1.68, "rms_fermi_velocity_1e5_m_per_s": 1.91, "resistivity_times_mean_free_path_1e-16_ohm_m2": 35.4, "lowest_plasma_frequency_eV": 1.54, "highest_plasma_frequency_eV": 1.83, "resistivity_times_mean_free_path_along_best_axis_1e-16_ohm_m2": 32.8, "resistivity_times_mean_free_path_along_worst_axis_1e-16_ohm_m2": 40.8}, "structure": {"cell": {"a": 10.688, "b": 3.663, "c": 10.993, "beta": 113.94}, "sites": [["Sc", "2e", 0.0351, 0.25, 0.4002], ["Sc", "2e", 0.2546, 0.25, 0.7633], ["Sc", "2e", 0.4102, 0.25, 0.5715], ["Sc", "2e", 0.4394, 0.25, 0.1215], ["Sc", "2e", 0.773, 0.25, 0.717], ["Sc", "2e", 0.8985, 0.25, 0.0571], ["As", "2e", 0.7863, 0.25, 0.4393], ["S", "2e", 0.0266, 0.25, 0.7739], ["S", "2e", 0.4086, 0.25, 0.3397], ["S", "2e", 0.6548, 0.25, 0.0581]], "relaxed_in": "r²SCAN", "starting_structure": "a calculated one from the Alexandria database"}, "ground_state": {"method": "r²SCAN", "program": "dft", "energy_above_hull_meV_per_atom": 35, "magnetic_order": "none"}, "notes_on_the_results": {"notes": ["The plasma frequency is 1.83 eV along b, 1.67 at 8° from the normal to the bc plane and 1.54 at 8° from c, with a root mean square of 1.68. On their own k-mesh, these sums have 0.59 states per eV and atom at the Fermi level.", "The resistivity times λ is 32.8 × 10⁻¹⁶ Ω m² along b, 33.7 at 4° from a and 40.8 at 4° from the normal to the ab plane, with a harmonic mean of 35.4."]}, "run_times": {"this_property": ["r²SCAN single point with band energies, 10 runs (20 atoms, 120 k-points): from 18 s (bands at 59 k-points) to 2.7 min (bands at 1,469 k-points) on 16 vCPUs (AMD EPYC), summing to 12 min.", "BoltzTraP2, band interpolation and Boltzmann transport, 5 runs (20 atoms): from 4 s (9 bands, 59 irreducible k-points) to 74 s (10 bands, 2,938 irreducible k-points) on 4 vCPUs (AMD EPYC), summing to 1.7 min.", "Together these used 3.4 vCPU-hours."]}}